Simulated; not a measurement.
{"formula": "CuC32N8Cl16", "space_group": "C2/m", "property": "relaxed structure and formation energy", "method": {"name": "r²SCAN+rVV10", "program": "dft", "known_error": "On crystals of molecules or chains in our tests, it missed measured formation enthalpies by 0.07 eV per atom and volumes by 3% on average. Its competing phases and elements may have used any of our builds. Put on one zero, their energies agreed within 0.13 meV per atom in nine of ten, but about one magnetic run in fifty ended in another state."}, "notes": ["The hull is built from a list of measured and predicted phases of these elements, in the same method. Most of those were relaxed by a learned potential and then loosely by DFT, which in a few left the potential's cell as it was.", "In our tests the cohesive energies of 22 transition metals missed by 0.4 eV per atom on average, and a compound carries its elements' errors in proportion.", "The cohesive energy is relative to free atoms, and not to free molecules.", "A label such as C1 counts that element's sites, in the structure's order.", "The formation energy is relative to fcc Cu, graphite, N₂ molecules and Cl₂ molecules.", "Our list of phases has no other structure of this formula, so none was compared.", "Without a U, the gap in r²SCAN+rVV10 of a compound with moments on an open d shell can be several times too narrow.", "r²SCAN+rVV10 can choose the wrong magnetic order, or give one to a crystal that really has none."], "caution": "Some of these results are doubtful; see the notes after them.", "values": {"formation_energy_eV_per_atom": 0.002, "energy_above_hull_meV_per_atom": 150, "cohesive_energy_eV_per_atom": 5.44, "band_gap_eV": 0.94, "gap_is_direct": false, "least_direct_gap_eV": 1.09, "density_g_per_cm3": 2.25, "volume_Å3_per_atom": 14.56, "magnetic_order": "ferromagnetic", "kind_of_order_is_decided_in_this_method": false, "net_moment_μB_per_formula_unit": 1.0, "dimensions_of_bonding": 0, "is_polar": false, "nearest_neighbours_Å": {"C–N": 1.32, "C–C": 1.39, "C–Cl": 1.7, "Cu–N": 1.95}, "neighbours": {"Cu": "4 N (2 at 1.95 and 2 at 1.96 Å) [CuN₄ square]", "C1 and C7": "3 C at 1.39 to 1.46 Å", "C2, C4, C6 and C8": "2 C at 1.39 to 1.41 Å (118 to 121° apart) and 1 Cl at 1.70 to 1.71 Å", "C3 and C5": "2 N at 1.32 to 1.37 Å and 1 C at 1.45 to 1.46 Å", "N1 and N2": "2 C at 1.37 Å (109° apart) and 1 Cu at 1.95 to 1.96 Å", "N3": "2 C at 1.32 Å (124° apart)", "Cl1, Cl2, Cl3 and Cl4": "1 C at 1.70 to 1.71 Å"}, "shortest_distances_of_other_pairs_Å": {"Cu–Cu": 3.69}, "lowest_mixture_of_other_formulas": [{"formula": "C", "share_of_atoms": 0.479}, {"formula": "C2Cl6", "space_group": "Pnma", "share_of_atoms": 0.328, "formation_energy_eV_per_atom": -0.301, "structure_is_from": "the Materials Project"}, {"formula": "N2", "space_group": "P4_2/mnm", "share_of_atoms": 0.14, "formation_energy_eV_per_atom": -0.047, "structure_is_from": "the Materials Project"}, {"formula": "CuCl2", "space_group": "C2/m", "share_of_atoms": 0.053, "formation_energy_eV_per_atom": -0.804, "structure_is_from": "the Materials Project"}], "energy_above_that_mixture_meV_per_atom": 150}, "measured": ["The calculation began from the structure of COD 2108856 (doi:10.1107/S2052520621006806).", "Measured: volume 14.98 Å³/atom (295 K, diffraction)."], "structure": {"cell": {"a": 17.468, "b": 25.924, "c": 3.688, "beta": 96.24}, "sites": [["Cu", "2a", 0, 0, 0], ["C", "8j", 0.037, 0.1602, 0.9413], ["C", "8j", 0.0376, 0.2527, 0.9485], ["C", "8j", 0.0574, 0.1063, 0.8956], ["C", "8j", 0.0755, 0.2063, 0.891], ["C", "8j", 0.139, 0.043, 0.7128], ["C", "8j", 0.1654, 0.4729, 0.6443], ["C", "8j", 0.2101, 0.0271, 0.5736], ["C", "8j", 0.2282, 0.4452, 0.5391], ["N", "4g", 0, 0.0754, 0], ["N", "4i", 0.0977, 0, 0.788], ["N", "8j", 0.1209, 0.0916, 0.7626], ["Cl", "8j", 0.0828, 0.31, -0.111], ["Cl", "8j", 0.0878, 0.4405, 0.7748], ["Cl", "8j", 0.1671, 0.2079, 0.7718], ["Cl", "8j", 0.2275, 0.3797, 0.5544]], "relaxed_in": "r²SCAN+rVV10", "before_relaxation": {"source": "a measured one from the Crystallography Open Database", "space_group": "C2/m", "cell": {"a": 17.545, "b": 25.986, "c": 3.763, "beta": 95.34}, "sites": [["Cu", "2a", 0, 0, 0], ["C", "8j", 0.0359, 0.1604, 0.9349], ["C", "8j", 0.0369, 0.2523, 0.9602], ["C", "8j", 0.0561, 0.1067, 0.8862], ["C", "8j", 0.0775, 0.2066, 0.9158], ["C", "8j", 0.1444, 0.0442, 0.742], ["C", "8j", 0.1609, 0.4732, 0.6339], ["C", "8j", 0.2159, 0.0279, 0.6087], ["C", "8j", 0.2236, 0.4448, 0.5154], ["N", "4g", 0, 0.0759, 0], ["N", "4i", 0.1015, 0, 0.8015], ["N", "8j", 0.1244, 0.0934, 0.7853], ["Cl", "8j", 0.083, 0.3088, 0.0585], ["Cl", "8j", 0.0856, 0.4376, 0.7849], ["Cl", "8j", 0.1653, 0.2065, 0.7382], ["Cl", "8j", 0.2233, 0.3774, 0.4758]]}}, "notes_on_the_results": {"notes": ["DFT reaches this structure both by itself and after a learned potential has taken the relaxation's first steps. No distortion of lower symmetry was looked for, except any that an order of spins or orbitals brings, so the crystal may be unstable against one.", "Another state ties with parallel spins, which are shown by convention.", "The lowest orders that were compared lie within 1 meV per magnetic atom of each other, so in this method the crystal would order only below about 10 K, if at all, unless other pairs of spins couple more strongly.", "The crystal's relaxation moved far from the starting structure.", "The strongest bonds, judged by their lengths, form separate CuC₃₂N₈Cl₁₆ groups, and the shortest contact between those is Cu–N at 3.21 Å.", "The relaxed crystal is itself among the listed phases, and the Materials Project or the COD lists a sample in its space group.", "The magnetic order is undecided, since the lowest states are too close to rank with confidence.", "The band gap is indirect, from the zone-boundary point k = (0, 1, 0.5) to the zone-boundary point k = (0, 1, 0). Both edges of the gap belong to the majority spin. The least direct gap within one spin lies at the zone-boundary point k = (0, 1, 0.5). Here k is in the reciprocal axes of the conventional cell."]}, "run_times": {"relaxation_and_ground_state": ["The learned potential PET-MAD, first guess at the structure, which DFT may not use (57 atoms): 24 s on 4 vCPUs (AMD EPYC).", "r²SCAN+rVV10 single point, 15 runs: from 12 s (57 atoms, 20 k-points, light settings) to 85 s (114 atoms, 20 k-points, spin-polarised, light settings) on 16 vCPUs, summing to 11 min.", "r²SCAN+rVV10 relaxation, 6 runs (spin-polarised): from 51 s (57 atoms, 12 k-points, 6 steps) to 2.4 min (57 atoms, 24 k-points, 10 steps) on 16 vCPUs (Intel Xeon), summing to 9.7 min.", "r²SCAN+rVV10 single point with band energies, 2 runs (57 atoms, 64 k-points, spin-polarised): 2.1 min (bands at 80 k-points) and 2.2 min (bands at 44 k-points) on 16 vCPUs (Intel Xeon).", "Together these used 6.6 vCPU-hours."]}}